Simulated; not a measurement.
{"formula": "SrFe2O(BO3)2", "space_group": "R32", "property": "band gap and magnetic moments under pressure", "method": {"name": "r²SCAN+U (U = 2.5 eV on Fe), from cells of slightly less and more volume with the shape and atoms relaxed, at 0 K", "program": "dft", "known_error": "In our tests of r²SCAN on nine mostly stiff crystals without moments, the gap's dE/d ln V was on average 1.0 eV from the measured one and its dE/dP 7 meV per GPa, though a soft crystal's error per GPa can be many times that, and those tests say nothing of a magnet's slopes."}, "notes": ["The remaining notes are on the crystal's structure and ground state.", "In our tests on oxides, the gap in r²SCAN with a U missed measured ones by 0.5 eV on average, and was about as often too wide as too narrow.", "r²SCAN+U can choose the wrong magnetic order, or give one to a crystal that really has none."], "caution": "Some of these results are doubtful; see the notes after them.", "values": {"gap_slope_with_pressure_meV_per_GPa": null, "gap_slope_with_log_volume_eV": null, "least_direct_gap_slope_with_log_volume_eV": null, "log_moment_slope_with_log_volume": null, "hydrostatic_bulk_modulus_GPa": null}, "structure": {"cell": {"a": 5.028, "c": 24.967}, "sites": [["Sr", "3a", 0, 0, 0], ["Fe", "6c", 0, 0, 0.4289], ["B", "6c", 0, 0, 0.2678], ["O", "3b", 0, 0, 0.5], ["O", "18f", 0.036, 0.7468, 0.2696]], "relaxed_in": "r²SCAN+U (U = 2.5 eV on Fe)", "starting_structure": "a calculated one from the Alexandria database"}, "ground_state": {"method": "r²SCAN+U", "program": "dft", "energy_above_hull_meV_per_atom": 67, "band_gap_eV": 3.4, "magnetic_order": "antiferromagnetic"}, "notes_on_the_results": {"notes": ["Under pressure the cell's shape doesn't follow smoothly, so the numbers that follow may be far off, and don't count as results. With 2% less and more volume (steps of 0.02 in ln V), and the shape and atoms relaxed, in the same magnetic order, the pressure changes by +1.08 and −1.77 GPa, which is a bulk modulus of 71.2 GPa. Each 1% of volume changes a by 0.28% and c by 0.45%. The r²SCAN+U gap changes by +28 meV when squeezed and by −38 meV when stretched. Those make no single slope. The squeezed side alone gives a dE/d ln V of −1.41 eV and the stretched side −1.91, and neither counts as a result. The least direct gap changes by +56 meV when squeezed and by −38 meV when stretched. Those make no single slope. The squeezed side alone gives a dE/d ln V of −2.82 eV and the stretched side −1.90, and neither counts as a result. The integral of the spin density's size, which is 0.78 μB per atom, changes by −0.10% when squeezed and by +0.12% when stretched, so d ln m/d ln V is 0.06.", "Its elastic constants didn't settle whether the structure is mechanically stable, and these results are for it with its symmetry kept.", "The remaining notes are on the crystal's structure and ground state.", "In its magnetic order, a distortion shifts atoms by up to 0.01 Å, which is averaged out in the structure that is given."]}, "run_times": {"this_property": ["r²SCAN+U relaxation in a fixed cell, 9 runs (24 atoms, 120 k-points, spin-polarised): from 38 s (2 steps) to 82 s (6 steps) on 16 vCPUs (AMD EPYC), summing to 9.2 min.", "r²SCAN+U single point with band energies, 3 runs (24 atoms, 120 k-points, bands at 39 k-points, spin-polarised): 32 to 42 s each on 16 vCPUs (AMD EPYC), summing to 1.9 min.", "Together these used 2.9 vCPU-hours."]}}